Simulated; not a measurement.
{"formula": "ScNi4Ge2", "space_group": "P4_2/mnm", "property": "electric field gradients and quadrupole couplings", "method": {"name": "r²SCAN", "program": "our DFT code", "known_error": "In our tests on 74 crystals, 83 quadrupole couplings of various elements lay typically 10% from the measured ones, and within 25% four times in five, though small ones can be far off."}, "notes": ["The gradients are for atoms at rest. Vzz is the tensor's principal value of largest size. A coupling is the size of eQVzz/h, for the isotope's tabulated quadrupole moment Q (Stone, IAEA, INDC(NDS)-0833, 2021).", "The gradient at Ni is less sure than the known error says. In our repeats of gradients over 0.3 × 10²¹ V/m² that passed our other checks, our DFT code's and VASP's sizes differed by over a quarter at 17 of 48 sites of Ni and 12 of 44 of Ir, against 4% of all others."], "caution": "Some of these results are doubtful; see the notes after them.", "values": {"sites": {"Sc": {"Vzz_1e21_V_per_m2": -0.84, "asymmetry": 0.53, "Vzz_axis": "at right angles to c (towards a neighbouring Ge)", "isotope": "45Sc", "quadrupole_coupling_size_MHz": 4.46, "highest_NQR_line_MHz": 0.927}, "Ni": {"Vzz_1e21_V_per_m2": -1.03, "asymmetry": 0.68, "isotope": "61Ni", "quadrupole_coupling_size_MHz": 4.04, "highest_NQR_line_MHz": 2.17}, "Ge": {"Vzz_1e21_V_per_m2": 3.87, "asymmetry": 0.9, "isotope": "73Ge", "quadrupole_coupling_size_MHz": 18.4, "highest_NQR_line_MHz": 2.85}}}, "structure": {"cell": {"a": 7.046, "c": 3.72}, "sites": [["Sc", "2a", 0, 0, 0], ["Ni", "8i", 0.1547, 0.5886, 0], ["Ge", "4f", 0.2817, 0.2817, 0]], "relaxed_in": "r²SCAN", "starting_structure": "a calculated one, made by putting other elements into a structure from the Materials Project or the Crystallography Open Database and relaxing it with the learned potential PET-OMat"}, "ground_state": {"method": "r²SCAN", "program": "our DFT code", "energy_above_hull_meV_per_atom": 24, "magnetic_order": "none"}, "notes_on_the_results": {"notes": ["At Ni and Ge, a coarser mesh of k-points may change the gradient by up to a quarter, or by 0.04 × 10²¹ V/m² where it is small.", "Where the asymmetry is near 1, Vzz's sign and axis say little."]}, "run_times": {"this_property": ["Our DFT code, r²SCAN single point with electric field gradients (14 atoms, 1,000 k-points): 13 s on 16 vCPUs (AMD EPYC).", "Our DFT code, r²SCAN single point with electric field gradients (14 atoms, 450 k-points): 47 s on 4 vCPUs (Intel Xeon).", "Together these used 6.6 vCPU-minutes."]}}